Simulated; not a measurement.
{"material": "amorphous SiO₂/largely crystalline HfO₂ with an oxide layer of 50% Gd and 50% Zr", "family": "dipole layers between amorphous silica and largely crystalline hafnia", "design": {"dopant": "Gd", "codopant": "Zr", "share": 50}, "added_cations_1e14_per_cm2": {"Gd": 3.63, "Zr": 3.63}, "method": "Learned potentials made this structure. NEP89 quenched the two films, and PET-MAD relaxed them, and then, with every mass set to 25 u, melted the middle of the stack at 5000 K, held it at 3200 K for 4.5 ps, cooled it to 1400 K in 9 ps and then to 100 K, and relaxed it. r²SCAN in VASP at 420 eV (PAW, Γ point, dipole correction) then relaxed it for up to 12 steps, towards 0.12 eV/Å. Atoms tagged 0 stayed where the potentials put them, and those tagged 2 moved as one body. A threshold shift is the vacuum step of a blank, which is the same stack with a layer of HfO₂, less this stack's. The learned potential is poor for open 4f shells, so it melted Y in place of Gd, and only the DFT relaxation tells the two apart. There Gd is trivalent, with its 4f electrons held in the core, so their levels are left out of the gap. Our DFT code has no PAW file of Eu, Gd or Yb with 4f in the core, so VASP calculated these cells. The undoped ones are our DFT code's.", "check_against_measurements": "This method missed its check: for six elements, differences between mean shifts were 0.32 V off, where 0.25 was allowed and predicting no change gives 0.44. That supports a large change's direction, and not its size. The other quantities are unchecked. Measured with Gd alone, in other stacks: about −0.35 V from a cap of unknown dose, though +0.11 V without the gate's silicon overlayer (Caraveo-Frescas et al., Applied Physics Letters, 2012). No measured shift was compared for Zr.", "limits": "There is no silicon channel, gate metal or fixed charge, and the layer was put at the interface by hand. The potentials have no explicit long-range electrostatics. PET-MAD's energies favour large dipoles more than r²SCAN's do, so it probably exaggerates differences between layers. The slab's free faces can set its gap. The melt's height is fixed by an assumed volume for each oxide, which the added thickness mostly repeats.", "note": "This is one small glass. Its step scatters from glass to glass by 0.6 to 1.2 V, depending on the layer, so only the mean of many is a prediction. A state's shares are of its weight inside VASP's PAW spheres, and another division would give other shares.", "zero_of_the_shifts": "The blank only adds HfO₂ to HfO₂, which should shift nothing, yet its vacuum step lies 0.26 ± 0.05 V from that of the stack with no layer, for an unknown cause. So the zero of these shifts is unsure by about that much, and those from the blank were mostly more negative than the measured ones. This layer's mean shift is negative from the blank and positive from the stack with no layer, so the calculation doesn't show which way it moves a threshold.", "threshold_shift_of_all_cells_V": {"mean": -0.202, "standard_error": 0.063, "cells": 128, "mean_from_the_stack_with_no_layer": 0.063}, "r2SCAN": {"vacuum_step_hafnia_less_silica_eV": -1.436, "slab_gap_eV": 3.944, "highest_filled_state_shares": {"Si": 0.0, "O": 0.94, "Hf": 0.04, "Zr": 0.0, "Gd": 0.02}, "lowest_empty_state_shares": {"Si": 0.0, "O": 0.14, "Hf": 0.19, "Zr": 0.65, "Gd": 0.03}, "threshold_shift_V": 0.043, "largest_force_left_eV_per_angstrom": 0.099, "dopants": {"Gd": {"effective_coordination_number": 4.65, "oxygen_bond_angstrom": 2.268, "share_of_its_oxygens_on_Si": 0.56, "share_of_its_oxygens_on_Hf": 0.44}, "Zr": {"effective_coordination_number": 4.92, "oxygen_bond_angstrom": 2.081, "share_of_its_oxygens_on_Si": 0.21, "share_of_its_oxygens_on_Hf": 0.68}}, "Si_O_Si_bridges": 42, "oxygens_on_one_Si": 12, "O_O_bonds": 0}, "structure_from_the_learned_potentials": {"cell_angstrom": [10.5, 10.5, 29.0], "elements": "Si O O O O O O O O O Si Si O Si O O O O O Si O O Si Si Si O O Si O O O O O Si Si Si Si O O O Si O Si O O Si O Si O O O O O O O Si Si O O Si O Si Si O O Si O O O O O Si Hf Hf O Hf Hf O O O Hf O Hf O O O O O O O O O O O Hf Hf O O O O O O O O O O O Hf O O O Hf O Hf Hf O Hf O O Hf O Hf Hf O O Hf O O Hf O O Hf Hf O Hf O O O Hf O Hf O O Hf Zr O Gd Zr Gd Gd O O O O O Zr O O O O O Zr O O Gd O", "tags": "0100100000001111101000011001101000111101010101101010101100100110000111101112121222122222222111221122211212211212121112121222111221112121111212211111111111111111111111", "positions_angstrom": [[1.001, 0.464, 6.311], [0.633, 8.991, 9.851], [0.733, 9.462, 5.684], [10.414, 1.648, 5.969], [3.961, 6.406, 13.116], [9.079, 9.995, 8.648], [3.467, 5.588, 7.523], [7.79, 6.24, 5.323], [2.524, 7.428, 5.698], [0.857, 7.606, 7.636], [3.625, 1.691, 6.774], [9.263, 5.832, 5.906], [0.702, 0.635, 13.012], [3.611, 10.398, 11.72], [10.122, 2.45, 14.559], [6.585, 3.907, 11.845], [7.382, 6.505, 11.668], [1.061, 4.887, 7.872], [2.231, 0.238, 10.924], [0.24, 6.236, 8.266], [2.949, 3.075, 7.261], [9.174, 3.035, 8.002], [0.988, 7.881, 6.033], [7.864, 4.937, 11.476], [2.513, 3.85, 11.288], [4.939, 6.402, 5.375], [7.831, 2.153, 5.945], [1.023, 1.133, 11.475], [0.123, 6.445, 9.856], [4.55, 7.909, 7.455], [5.219, 2.029, 10.206], [6.599, 3.22, 8.002], [0.977, 0.293, 7.917], [2.572, 4.368, 8.135], [10.166, 0.855, 14.349], [0.063, 10.312, 9.173], [0.531, 7.718, 10.817], [7.554, 8.898, 10.465], [10.41, 6.859, 5.313], [5.992, 8.446, 12.349], [3.802, 6.824, 6.49], [7.768, 2.294, 10.191], [9.294, 2.764, 6.379], [8.079, 4.757, 9.846], [5.089, 1.95, 6.107], [6.52, 7.74, 11.017], [2.735, 4.142, 9.721], [7.906, 3.385, 8.98], [1.406, 2.7, 11.563], [3.947, 0.714, 8.008], [6.661, 1.335, 12.462], [9.305, 6.053, 7.53], [10.394, 0.947, 10.342], [6.349, 5.993, 7.485], [1.789, 5.023, 12.199], [6.496, 2.344, 11.221], [7.565, 9.588, 8.979], [6.233, 4.165, 5.548], [2.056, 7.419, 11.341], [6.339, 5.727, 5.878], [6.504, 0.295, 8.753], [5.006, 0.672, 9.299], [2.397, 6.526, 12.639], [2.498, 0.951, 5.863], [7.126, 8.416, 7.96], [6.422, 2.822, 6.416], [9.533, 4.225, 5.653], [9.068, 4.736, 12.503], [5.629, 7.202, 9.788], [3.93, 3.751, 11.999], [4.585, 10.062, 10.436], [5.906, 7.376, 8.19], [1.882, 3.162, 19.57], [8.588, 3.178, 19.432], [1.788, 3.901, 17.66], [8.782, 7.072, 23.258], [5.479, 8.271, 19.481], [1.779, 8.327, 21.674], [3.37, 9.524, 20.02], [1.782, 0.352, 21.869], [3.531, 9.739, 22.158], [5.281, 8.327, 21.676], [7.727, 8.168, 16.453], [0.034, 5.923, 23.682], [3.531, 3.116, 23.629], [8.782, 5.6, 21.872], [0.031, 8.362, 23.631], [5.28, 3.076, 21.672], [7.027, 3.115, 23.628], [7.031, 8.365, 23.633], [3.533, 0.676, 23.682], [1.442, 1.275, 18.963], [3.435, 4.357, 20.124], [3.807, 2.224, 18.862], [3.532, 4.488, 22.158], [0.031, 9.737, 22.16], [8.798, 6.856, 17.675], [3.513, 7.895, 15.632], [0.032, 3.114, 23.627], [7.03, 0.675, 23.687], [1.782, 3.077, 21.673], [6.664, 2.216, 18.794], [5.087, 10.225, 14.6], [3.532, 5.925, 23.685], [6.661, 7.807, 14.775], [8.78, 8.327, 21.676], [5.283, 0.351, 21.868], [0.043, 0.007, 18.262], [5.686, 2.726, 14.805], [5.28, 5.602, 21.869], [8.691, 0.188, 13.986], [7.031, 9.738, 22.162], [1.877, 6.764, 17.567], [1.783, 7.072, 23.256], [5.271, 3.607, 19.486], [5.789, 7.57, 17.454], [7.175, 0.346, 18.301], [8.78, 0.351, 21.873], [5.236, 10.099, 18.32], [5.282, 1.822, 23.256], [0.124, 6.86, 19.52], [8.781, 1.823, 23.258], [5.281, 7.072, 23.258], [7.03, 5.926, 23.682], [4.744, 4.569, 17.826], [3.351, 0.305, 18.366], [3.982, 5.096, 15.589], [0.032, 0.675, 23.683], [1.782, 1.824, 23.256], [3.788, 7.127, 19.156], [0.051, 9.454, 19.939], [1.899, 7.952, 19.409], [7.03, 4.488, 22.157], [0.049, 4.024, 19.915], [0.032, 4.488, 22.157], [7.134, 9.671, 19.992], [7.056, 4.367, 20.072], [7.04, 7.129, 19.814], [8.819, 7.904, 19.561], [1.784, 5.602, 21.866], [4.776, 8.239, 14.027], [3.527, 8.366, 23.628], [8.78, 3.077, 21.674], [4.03, 6.56, 17.109], [10.389, 5.462, 17.775], [3.356, 9.25, 12.88], [2.89, 0.694, 14.456], [4.468, 4.063, 13.857], [0.143, 4.478, 13.916], [1.028, 7.76, 15.675], [9.016, 4.058, 17.791], [2.896, 3.034, 14.646], [8.784, 9.326, 17.995], [0.548, 0.051, 15.513], [7.217, 10.397, 16.332], [3.431, 3.315, 16.696], [3.844, 1.194, 12.638], [1.776, 9.373, 17.867], [0.1, 5.616, 15.833], [1.403, 6.764, 13.874], [10.01, 7.951, 12.018], [6.592, 0.955, 14.454], [3.354, 1.224, 16.542], [9.079, 1.31, 18.757], [8.402, 8.466, 13.253], [9.296, 8.137, 15.219]]}, "structure_after_r2SCAN": {"cell_angstrom": [10.5, 10.5, 29.0], "elements": "Si O O O O O O O O O Si Si O Si O O O O O Si O O Si Si Si O O Si O O O O O Si Si Si Si O O O Si O Si O O Si O Si O O O O O O O Si Si O O Si O Si Si O O Si O O O O O Si Hf Hf O Hf Hf O O O Hf O Hf O O O O O O O O O O O Hf Hf O O O O O O O O O O O Hf O O O Hf O Hf Hf O Hf O O Hf O Hf Hf O O Hf O O Hf O O Hf Hf O Hf O O O Hf O Hf O O Hf Zr O Gd Zr Gd Gd O O O O O Zr O O O O O Zr O O Gd O", "tags": "0100100000001111101000011001101000111101010101101010101100100110000111101112121222122222222111221122211212211212121112121222111221112121111212211111111111111111111111", "positions_angstrom": [[1.001, 0.464, 6.311], [0.655, 8.991, 9.802], [0.733, 9.462, 5.684], [10.414, 1.648, 5.969], [4.085, 6.413, 12.976], [9.079, 9.995, 8.648], [3.467, 5.588, 7.523], [7.79, 6.24, 5.323], [2.524, 7.428, 5.698], [0.857, 7.606, 7.636], [3.625, 1.691, 6.774], [9.263, 5.832, 5.906], [0.701, 0.67, 13.108], [3.619, 10.348, 11.667], [10.139, 2.615, 14.526], [6.573, 3.926, 11.85], [7.36, 6.517, 11.663], [1.061, 4.887, 7.872], [2.184, 0.196, 10.984], [0.24, 6.236, 8.266], [2.949, 3.075, 7.261], [9.174, 3.035, 8.002], [0.988, 7.881, 6.033], [7.858, 4.958, 11.456], [2.544, 3.809, 11.261], [4.939, 6.402, 5.375], [7.831, 2.153, 5.945], [1.001, 1.119, 11.529], [0.126, 6.446, 9.854], [4.55, 7.909, 7.455], [5.219, 2.029, 10.178], [6.599, 3.22, 8.002], [0.977, 0.293, 7.917], [2.572, 4.368, 8.135], [10.113, 1.028, 14.394], [0.062, 10.319, 9.174], [0.591, 7.727, 10.775], [7.569, 8.888, 10.463], [10.41, 6.859, 5.313], [5.946, 8.508, 12.274], [3.802, 6.824, 6.49], [7.77, 2.307, 10.197], [9.294, 2.764, 6.379], [8.049, 4.769, 9.829], [5.089, 1.95, 6.107], [6.502, 7.739, 11.003], [2.74, 4.076, 9.697], [7.906, 3.385, 8.98], [1.424, 2.683, 11.601], [3.947, 0.714, 8.008], [6.669, 1.34, 12.422], [9.305, 6.053, 7.53], [10.37, 0.912, 10.396], [6.349, 5.993, 7.485], [1.879, 5.056, 12.092], [6.478, 2.359, 11.202], [7.565, 9.588, 8.979], [6.233, 4.165, 5.548], [2.147, 7.436, 11.217], [6.339, 5.727, 5.878], [6.504, 0.295, 8.753], [5.005, 0.673, 9.278], [2.519, 6.554, 12.515], [2.498, 0.951, 5.863], [7.126, 8.416, 7.96], [6.422, 2.822, 6.416], [9.533, 4.225, 5.653], [9.085, 4.752, 12.442], [5.621, 7.195, 9.778], [3.974, 3.698, 11.936], [4.548, 10.031, 10.359], [5.906, 7.376, 8.19], [2.006, 3.241, 19.33], [8.679, 3.279, 19.195], [1.928, 4.006, 17.458], [8.893, 7.219, 23.001], [5.603, 8.402, 19.254], [1.889, 8.473, 21.416], [3.45, 9.685, 19.806], [1.892, 0.498, 21.611], [3.642, 9.885, 21.9], [5.392, 8.473, 21.418], [7.853, 8.262, 16.299], [0.145, 6.069, 23.424], [3.642, 3.262, 23.371], [8.892, 5.746, 21.615], [0.142, 8.509, 23.373], [5.39, 3.222, 21.415], [7.138, 3.261, 23.37], [7.141, 8.511, 23.376], [3.643, 0.822, 23.425], [1.539, 1.384, 18.68], [3.543, 4.464, 19.883], [3.919, 2.317, 18.681], [3.642, 4.634, 21.9], [0.142, 9.884, 21.903], [8.99, 7.002, 17.481], [3.582, 7.934, 15.541], [0.143, 3.26, 23.369], [7.141, 0.822, 23.429], [1.892, 3.224, 21.415], [6.774, 2.326, 18.6], [5.09, 10.289, 14.538], [3.643, 6.071, 23.427], [6.756, 7.945, 14.641], [8.891, 8.473, 21.418], [5.394, 0.497, 21.611], [0.143, 0.171, 17.892], [5.7, 2.832, 14.797], [5.391, 5.748, 21.612], [8.688, 0.368, 13.927], [7.142, 9.884, 21.905], [1.976, 6.83, 17.479], [1.894, 7.218, 22.998], [5.382, 3.7, 19.281], [5.883, 7.648, 17.274], [7.286, 0.465, 18.118], [8.891, 0.497, 21.616], [5.341, 10.216, 18.123], [5.393, 1.969, 22.998], [0.228, 6.962, 19.386], [8.892, 1.969, 23.0], [5.391, 7.219, 23.001], [7.14, 6.072, 23.425], [4.87, 4.687, 17.641], [3.447, 0.406, 18.162], [4.079, 5.216, 15.432], [0.143, 0.821, 23.425], [1.893, 1.97, 22.998], [3.894, 7.304, 18.995], [0.181, 9.562, 19.655], [1.963, 8.116, 19.218], [7.14, 4.634, 21.9], [0.168, 4.142, 19.654], [0.143, 4.634, 21.899], [7.236, 9.825, 19.787], [7.159, 4.483, 19.834], [7.19, 7.305, 19.569], [8.982, 8.064, 19.346], [1.895, 5.748, 21.608], [4.845, 8.328, 13.999], [3.638, 8.512, 23.37], [8.891, 3.223, 21.416], [4.125, 6.632, 17.016], [10.526, 5.542, 17.694], [3.367, 9.23, 12.849], [2.92, 0.808, 14.331], [4.601, 4.222, 13.713], [0.246, 4.587, 13.815], [1.102, 7.78, 15.574], [9.07, 4.206, 17.59], [2.979, 3.167, 14.478], [8.862, 9.46, 17.781], [0.338, 0.314, 15.718], [7.271, 10.496, 16.167], [3.584, 3.418, 16.491], [3.94, 1.169, 12.518], [1.893, 9.478, 17.621], [0.212, 5.716, 15.728], [1.55, 6.797, 13.758], [10.109, 7.979, 12.004], [6.588, 1.056, 14.419], [3.468, 1.337, 16.364], [9.183, 1.436, 18.489], [8.431, 8.669, 13.089], [9.376, 8.286, 15.039]]}, "run_times": ["melt and quench of 2 cells with the learned potential PET-MAD, 64 runs (166 atoms): 2,068 to 4,930 s each on 4 vCPUs (AMD EPYC, Intel Xeon).", "r²SCAN relaxation in VASP, 128 runs (166 atoms): 1,004 to 11,550 s each on 16 vCPUs (AMD EPYC, Intel Xeon).", "HSE06 single point in VASP, 4 runs (166 atoms): 1,607 to 2,056 s each on 16 vCPUs (AMD EPYC, Intel Xeon)."]}